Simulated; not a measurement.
{"formula": "CaY4In5", "space_group": "P4/mmm", "property": "plasma frequency and Fermi velocity", "method": {"name": "r²SCAN", "program": "The DFT code and BoltzTraP2 26.3.1", "known_error": "In our tests on 28 metals, its plasma frequencies missed the measured ones by 13% in the median and were mostly too high, most of all in the magnets Fe and FeSn, at 1.7 and 2.6 times the measured."}, "notes": ["BoltzTraP2 interpolated the bands from 1296 irreducible k-points. The sums over the Fermi surface are at 300 K, without spin–orbit coupling. The plasma frequency is Drude's, unscreened. All electrons are taken to have one mean free path λ, which isn't calculated. Correlations that make electrons heavier are left out."], "caution": "The crystal's structure or ground state is in some doubt; see the notes after the results.", "structure": {"cell": {"a": 3.772, "c": 18.861}, "sites": [["Ca", "1a", 0, 0, 0], ["Y", "2g", 0, 0, 0.2019], ["Y", "2g", 0, 0, 0.401], ["In", "1d", 0.5, 0.5, 0.5], ["In", "2h", 0.5, 0.5, 0.1043], ["In", "2h", 0.5, 0.5, 0.3026]], "relaxed_in": "r²SCAN", "starting_structure": "a calculated one from the Alexandria database"}, "values": {"plasma_frequency_eV": 3.56, "rms_fermi_velocity_1e5_m_per_s": 4.9, "resistivity_times_mean_free_path_1e-16_ohm_m2": 22.6, "lowest_plasma_frequency_eV": 2.89, "highest_plasma_frequency_eV": 3.86, "resistivity_times_mean_free_path_along_best_axis_1e-16_ohm_m2": 18.9, "resistivity_times_mean_free_path_along_worst_axis_1e-16_ohm_m2": 37.7}, "ground_state": {"method": "r²SCAN", "program": "dft", "energy_above_hull_meV_per_atom": 17, "magnetic_order": "none"}, "notes_on_the_results": {"notes": ["The plasma frequency is 3.86 eV in the ab plane and 2.89 along c, with a root mean square of 3.56. On their own k-mesh, these sums have 0.54 states per eV and atom at the Fermi level.", "The resistivity times λ is 18.9 × 10⁻¹⁶ Ω m² in the ab plane and 37.7 along c, with a harmonic mean of 22.6.", "The remaining notes are on the crystal's structure and ground state.", "Started from a learned potential's guess instead, DFT relaxes the crystal into another form, with space group P4/mmm and 26.63 Å³ per atom, which is 5 meV per atom lower."]}, "run_times": {"this_property": ["r²SCAN single point with band energies (10 atoms, 256 k-points, bands at 44 k-points): 21 s on 4 vCPUs (AMD EPYC).", "r²SCAN single point with band energies, 8 runs (10 atoms, 256 k-points): from 12 s (bands at 98 k-points) to 40 s (bands at 1,296 k-points) on 16 vCPUs (AMD EPYC), summing to 2.6 min.", "BoltzTraP2, band interpolation and Boltzmann transport, 5 runs (10 atoms, 11 bands): from 11 s (44 irreducible k-points) to 30 s (1,296 irreducible k-points) on 4 vCPUs (AMD EPYC), summing to 81 s.", "Together these used 49 vCPU-minutes."]}}